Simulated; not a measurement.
{"formula": "Mg2TeS", "space_group": "I-42d", "property": "band gap's change with temperature", "method": {"name": "the non-adiabatic theory of Allen, Heine and Cardona, with r²SCAN's electrons and harmonic phonons from displaced atoms in a supercell, and a learned potential's thermal expansion", "program": "VASP 6.6.1, with our DFT code for the Born charges, the electronic permittivity and the expansion's effect on the gap; UPET 0.3.1 for the learned potentials; phonopy 4.13.0 to test the phonons; and our own scripts for the force constants, the longest polar waves, Fröhlich's estimate and the expansion", "known_error": "In our tests on tetrahedral group IV, III–V and II–VI semiconductors, 12 slopes near 300 K were typically 12% off measurement, mostly too gentle, and 15 zero-point shifts 40% off (most against the values in Miglio et al., arXiv:2011.12765), mostly too large in size, but other crystals may err far more: in LiH the method missed nearly all of the gap's measured fall from 0 to 300 K."}, "notes": ["Each shift, and each change of the cell, is from the static crystal, whose atoms are at rest. A band edge's shift is positive upward in energy. The edges' wave vectors are the ground state's, and a real or warm crystal may order its valleys otherwise. Excitons, spin–orbit coupling and the phonons' anharmonicity are left out.", "The thermal expansion is by the quasi-harmonic approximation to first order, in the learned potential PET-OMAD, on a structure that the potential relaxed and DFT didn't. Its strains are put on the cell that is given, and DFT gives their effect on the gap.", "Such potentials' expansions are typically 10 to 20% off measurement, and sometimes far more, and they often err on which axis expands more.", "The phonons were calculated in one supercell, of 64 atoms and with one wave vector for its electrons, and interpolated to a mesh of 20×20×20, with a correction for longer polar waves.", "A broadening of the levels by 20 meV leaves the polar phonons' part of the slope unsure by about 20%, and usually too steep.", "The interpolation has the atoms' dipoles but not their quadrupoles, which overstates the piezoelectric coupling to sound, and can steepen the gap's fall by a few hundredths of a meV/K.", "With Te, spin–orbit coupling can change an edge and its shift.", "The vibrations are calculated without rVV10, in the cell that was relaxed with it.", "Fröhlich's binding, αħω, is what the field of the polar phonons alone would give a carrier at its band edge, and is only for comparison. Its mass is the square of the mean of √m over directions and over the edge's bands, a polar phonon's energy from the edge.", "The gap at 300 K is the ground state's gap without spin–orbit coupling plus the shift, so it has that gap's error.", "The remaining notes are on the crystal's structure and ground state.", "The gap in r²SCAN+rVV10 is typically 20 to 30% too narrow, by our tests.", "With spin–orbit coupling a gap in r²SCAN+rVV10 is usually too narrow, so it needn't be nearer the real one than the gap without."], "caution": "The crystal's structure or ground state is in some doubt; see the notes after the results.", "values": {"slope_at_300_K_meV_per_K": -1.16, "zero_point_shift_meV": -230, "shift_at_300_K_meV": -464, "change_from_0_to_300_K_meV": -234, "band_gap_at_300_K_in_r²SCAN+rVV10_eV": 2.65, "by_vibrations_at_a_fixed_lattice": {"slope_at_300_K_meV_per_K": -1.1, "zero_point_shift_meV": -204, "shift_at_300_K_meV": -435}, "by_thermal_expansion": {"slope_at_300_K_meV_per_K": -0.05, "zero_point_shift_meV": -26, "shift_at_300_K_meV": -28}, "valence_edge_at_a_fixed_lattice": {"at": "Γ", "slope_at_300_K_meV_per_K": 0.7, "zero_point_shift_meV": 140, "shift_at_300_K_meV": 285}, "conduction_edge_at_a_fixed_lattice": {"at": "Γ", "slope_at_300_K_meV_per_K": -0.4, "zero_point_shift_meV": -64, "shift_at_300_K_meV": -150}, "frohlich_coupling": {"hole": 2.5, "electron": 0.67}, "frohlich_binding_meV": {"hole": 109, "electron": 30}, "frohlich_mass_m_e": {"hole": 3.1, "electron": 0.23}, "mean_electronic_permittivity": 4.5, "mean_static_permittivity": 7.1, "mean_polar_phonon_meV": 44, "mean_phonon_meV": 25, "rms_displacement_along_one_axis_pm": {"Mg": {"0 K": 6.1, "300 K": 12.3}, "S": {"0 K": 5.5, "300 K": 11.0}, "Te": {"0 K": 4.3, "300 K": 11.7}}, "volume_change_in_a_learned_potential_percent": {"0 K": 0.49, "300 K": 0.36}, "axes_change_at_300_K_in_a_learned_potential_percent": {"a": 0.55, "c": -0.74}}, "structure": {"cell": {"a": 6.052, "c": 11.97}, "sites": [["Mg", "8d", 0.2935, 0.25, 0.125], ["Te", "4a", 0, 0, 0], ["S", "4b", 0, 0, 0.5]], "relaxed_in": "r²SCAN+rVV10", "starting_structure": "a calculated one from the Alexandria database"}, "ground_state": {"method": "r²SCAN+rVV10", "program": "our DFT code", "energy_above_hull_meV_per_atom": 55, "band_gap_eV": 3.11, "band_gap_with_spin_orbit_eV": 3.0, "magnetic_order": "none"}, "notes_on_the_results": {"notes": ["A second learned potential, PET-MAD, gives its own expansion, likewise of a structure that it relaxed, which moves the gap by −27 meV at 0 K and −37 meV at 300 K, with a slope of −0.080 meV/K.", "Halving that mesh moves the shifts at 0 and 300 K by 5 and 5 meV, and the slope by 0.05 meV/K.", "In VASP's runs for the vibrations, the gap between the wave vectors of the ground state's edges is 3.15 eV before any shift.", "The remaining notes are on the crystal's structure and ground state.", "Learned potentials relaxed some other structures of this formula and put them higher, and DFT didn't calculate them, so one may still be lower."]}, "run_times": {"this_property": ["Our DFT code, r²SCAN single point (8 atoms, 75 k-points): 13 s on 4 vCPUs (Intel Xeon).", "Our DFT code, r²SCAN DFPT permittivity and Born charges with their ground state (8 atoms, 75 k-points, further k-points of its own for the field's response): 27 s on 4 vCPUs (Intel Xeon 6975P-C).", "The learned potential PET-OMAD, relaxation, and quasi-harmonic phonons in supercells (8-atom unit cell): 65 s on 4 vCPUs (Intel Xeon).", "Our DFT code, r²SCAN+rVV10 single point, 7 runs (8 atoms, 200 k-points): 15 to 25 s each on 4 vCPUs (Intel Xeon), summing to 2.5 min.", "Our DFT code, r²SCAN+rVV10 single point with band energies, 7 runs (8 atoms, 75 k-points): from 14 s (bands at 31 k-points) to 29 s (bands at 37 k-points) on 4 vCPUs (Intel Xeon), summing to 2.3 min.", "The learned potential PET-MAD, relaxation, and quasi-harmonic phonons in supercells (8-atom unit cell): 99 s on 4 vCPUs (Intel Xeon).", "Our DFT code, r²SCAN+rVV10 single point with band energies, 3 runs (8 atoms, 75 k-points): from 8 s (bands at 9 k-points) to 12 s (bands at 12 k-points) on 4 vCPUs (AMD EPYC), summing to 31 s."]}}